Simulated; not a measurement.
{"formula": "Ca2MnSbO6", "space_group": "P-1", "property": "infrared spectrum", "method": {"name": "r²SCAN+U (U = 1.7 eV on Mn), from the harmonic vibrations at Γ and the Born charges, with those charges from Berry phases, and with the electronic permittivity in HSE06", "program": "dft", "known_error": "In our tests of r²SCAN on 200 measured infrared and Raman lines of 41 crystals, half of the frequencies were within 1.6% and nine in ten within 7%, soft ones worst, but no intensity was compared with a measurement; none of those tests was on a magnet."}, "notes": ["In our tests HSE06's electronic permittivity was 5% below the measured one in MnO, and 7 to 25% below PBEsol+U's in four oxides.", "By symmetry, the optical modes are 24Ag, seen in Raman spectra alone; and 33Au, seen in infrared spectra alone.", "Only a few kinds of bond are examined in naming a mode's motion, so it may also stretch others.", "The lines are at their harmonic, transverse frequencies. Stability away from Γ wasn't calculated. Intensities are areas, averaged over directions and for a mole of the formula as it's written. A relative one has the largest as 100, and is null where symmetry forbids the line. Only the main shares of the kinetic energy are given.", "The values leave out spin–orbit coupling.", "The remaining notes are on the crystal's structure and ground state.", "In our tests on oxides, the gap in r²SCAN with a U missed measured ones by 0.5 eV on average, and was about as often too wide as too narrow.", "r²SCAN+U can choose the wrong magnetic order, or give one to a crystal that really has none.", "With a U, an order of the d orbitals can distort a crystal far more than it really does."], "caution": "Some of these results are doubtful; see the notes after them.", "structure": {"cell": {"a": 5.502, "b": 5.645, "c": 7.571, "alpha": 89.55, "beta": 89.61, "gamma": 85.87}, "sites": [["Ca", "2i", 0.0019, 0.5518, 0.2499], ["Ca", "2i", 0.484, 0.0515, 0.2489], ["Mn", "1a", 0, 0, 0], ["Mn", "1h", 0.5, 0.5, 0.5], ["Sb", "1b", 0, 0, 0.5], ["Sb", "1e", 0.5, 0.5, 0], ["O", "2i", 0.0932, 0.0289, 0.7539], ["O", "2i", 0.1835, 0.2775, 0.451], ["O", "2i", 0.2188, 0.3148, 0.0437], ["O", "2i", 0.2967, 0.8024, 0.0467], ["O", "2i", 0.3032, 0.7926, 0.4496], ["O", "2i", 0.4086, 0.5342, 0.7453]], "relaxed_in": "r²SCAN+U (U = 1.7 eV on Mn)", "starting_structure": "a calculated one from the Alexandria database"}, "values": {"infrared_active_lines": 33, "strongest_line_cm-1": 628, "its_intensity_km_per_mol": 1130, "total_intensity_km_per_mol": 8510, "highest_polar_longitudinal_frequency_cm-1": 771, "lines": [{"frequency_cm-1": 108, "symmetry": "Au", "relative_intensity": 4, "raman_active": false, "kinetic_energy": "Sb 42%, O 29%, Ca 27%"}, {"frequency_cm-1": 124, "symmetry": "Au", "relative_intensity": 4, "raman_active": false, "kinetic_energy": "Sb 45%, Ca 30%, O 22%"}, {"frequency_cm-1": 142, "symmetry": "Au", "relative_intensity": 2, "raman_active": false, "kinetic_energy": "Mn 44%, Ca 38%, O 15%"}, {"frequency_cm-1": 148, "symmetry": "Ag", "relative_intensity": null, "raman_active": true, "kinetic_energy": "O 71%, Ca 29%"}, {"frequency_cm-1": 159, "symmetry": "Au", "relative_intensity": 2, "raman_active": false, "kinetic_energy": "Ca 53%, Mn 22%, O 18%"}, {"frequency_cm-1": 172, "symmetry": "Ag", "relative_intensity": null, "raman_active": true, "kinetic_energy": "Ca 55%, O 45%"}, {"frequency_cm-1": 173, "symmetry": "Au", "relative_intensity": 13, "raman_active": false, "kinetic_energy": "Mn 31%, Sb 25%, Ca 25%"}, {"frequency_cm-1": 179, "symmetry": "Au", "relative_intensity": 2, "raman_active": false, "kinetic_energy": "Sb 57%, Mn 20%"}, {"frequency_cm-1": 179, "symmetry": "Ag", "relative_intensity": null, "raman_active": true, "kinetic_energy": "Ca 73%, O 27%"}, {"frequency_cm-1": 184, "symmetry": "Ag", "relative_intensity": null, "raman_active": true, "kinetic_energy": "Ca 74%, O 26%"}, {"frequency_cm-1": 185, "symmetry": "Au", "relative_intensity": 24, "raman_active": false, "kinetic_energy": "Ca 51%, Sb 23%"}, {"frequency_cm-1": 212, "symmetry": "Au", "relative_intensity": 19, "raman_active": false, "kinetic_energy": "Ca 55%, O 24%"}, {"frequency_cm-1": 215, "symmetry": "Ag", "relative_intensity": null, "raman_active": true, "kinetic_energy": "Ca 51%, O 49%"}, {"frequency_cm-1": 221, "symmetry": "Ag", "relative_intensity": null, "raman_active": true, "kinetic_energy": "O 86%"}, {"frequency_cm-1": 223, "symmetry": "Au", "relative_intensity": 2, "raman_active": false, "kinetic_energy": "Mn 45%, Ca 36%"}, {"frequency_cm-1": 225, "symmetry": "Ag", "relative_intensity": null, "raman_active": true, "kinetic_energy": "Ca 74%, O 26%"}, {"frequency_cm-1": 228, "symmetry": "Au", "relative_intensity": 32, "raman_active": false, "kinetic_energy": "Ca 38%, Mn 25%, O 22%"}, {"frequency_cm-1": 243, "symmetry": "Ag", "relative_intensity": null, "raman_active": true, "kinetic_energy": "Ca 83%, O 17%"}, {"frequency_cm-1": 246, "symmetry": "Au", "relative_intensity": 6, "raman_active": false, "kinetic_energy": "O 58%, Mn 22%, Ca 15%"}, {"frequency_cm-1": 261, "symmetry": "Ag", "relative_intensity": null, "raman_active": true, "kinetic_energy": "Ca 73%, O 27%"}, {"frequency_cm-1": 263, "symmetry": "Au", "relative_intensity": 10, "raman_active": false, "kinetic_energy": "O 46%, Mn 28%, Ca 18%"}, {"frequency_cm-1": 269, "symmetry": "Au", "relative_intensity": 15, "raman_active": false, "kinetic_energy": "O 44%, Mn 26%, Ca 17%"}, {"frequency_cm-1": 280, "symmetry": "Ag", "relative_intensity": null, "raman_active": true, "kinetic_energy": "O 77%, Ca 23%"}, {"frequency_cm-1": 284, "symmetry": "Au", "relative_intensity": 10, "raman_active": false, "kinetic_energy": "O 58%, Mn 19%, Sb 18%"}, {"frequency_cm-1": 291, "symmetry": "Au", "relative_intensity": 40, "raman_active": false, "kinetic_energy": "O 61%, Sb 20%"}, {"frequency_cm-1": 299, "symmetry": "Au", "relative_intensity": 37, "raman_active": false, "kinetic_energy": "O 45%, Ca 26%, Sb 17%"}, {"frequency_cm-1": 308, "symmetry": "Ag", "relative_intensity": null, "raman_active": true, "kinetic_energy": "O 82%, Ca 18%"}, {"frequency_cm-1": 323, "symmetry": "Au", "relative_intensity": 15, "raman_active": false, "kinetic_energy": "O 46%, Mn 32%, Sb 16%"}, {"frequency_cm-1": 326, "symmetry": "Au", "relative_intensity": 7, "raman_active": false, "kinetic_energy": "O 58%, Mn 16%"}, {"frequency_cm-1": 330, "symmetry": "Au", "relative_intensity": 5, "raman_active": false, "kinetic_energy": "O 30%, Mn 29%, Sb 21%"}, {"frequency_cm-1": 332, "symmetry": "Ag", "relative_intensity": null, "raman_active": true, "kinetic_energy": "O 88%"}, {"frequency_cm-1": 339, "symmetry": "Au", "relative_intensity": 77, "raman_active": false, "kinetic_energy": "O 60%, Sb 21%"}, {"frequency_cm-1": 351, "symmetry": "Ag", "relative_intensity": null, "raman_active": true, "kinetic_energy": "O 91%"}, {"frequency_cm-1": 353, "symmetry": "Au", "relative_intensity": 40, "raman_active": false, "kinetic_energy": "O 71%"}, {"frequency_cm-1": 381, "symmetry": "Au", "relative_intensity": 18, "raman_active": false, "kinetic_energy": "O 64%, Mn 21%"}, {"frequency_cm-1": 385, "symmetry": "Ag", "relative_intensity": null, "raman_active": true, "kinetic_energy": "O 95%"}, {"frequency_cm-1": 407, "symmetry": "Au", "relative_intensity": 31, "raman_active": false, "kinetic_energy": "O 71%, Mn 20%"}, {"frequency_cm-1": 416, "symmetry": "Au", "relative_intensity": 58, "raman_active": false, "kinetic_energy": "O 66%, Mn 22%"}, {"frequency_cm-1": 427, "symmetry": "Ag", "relative_intensity": null, "raman_active": true, "kinetic_energy": "O 99%"}, {"frequency_cm-1": 429, "symmetry": "Au", "relative_intensity": 11, "raman_active": false, "kinetic_energy": "O 70%"}, {"frequency_cm-1": 434, "symmetry": "Ag", "relative_intensity": null, "raman_active": true, "kinetic_energy": "O 99%"}, {"frequency_cm-1": 452, "symmetry": "Ag", "relative_intensity": null, "raman_active": true, "kinetic_energy": "O 100%"}, {"frequency_cm-1": 455, "symmetry": "Au", "relative_intensity": 8, "raman_active": false, "kinetic_energy": "O 67%, Mn 20%"}, {"frequency_cm-1": 468, "symmetry": "Ag", "relative_intensity": null, "raman_active": true, "kinetic_energy": "O 99%"}, {"frequency_cm-1": 502, "symmetry": "Au", "relative_intensity": 8, "raman_active": false, "kinetic_energy": "O 71%"}, {"frequency_cm-1": 511, "symmetry": "Ag", "relative_intensity": null, "raman_active": true, "kinetic_energy": "O 100%", "motion": "stretches Sb–O"}, {"frequency_cm-1": 531, "symmetry": "Ag", "relative_intensity": null, "raman_active": true, "kinetic_energy": "O 99%", "motion": "stretches Sb–O and Mn–O"}, {"frequency_cm-1": 549, "symmetry": "Ag", "relative_intensity": null, "raman_active": true, "kinetic_energy": "O 100%", "motion": "stretches Sb–O"}, {"frequency_cm-1": 604, "symmetry": "Au", "relative_intensity": 6, "raman_active": false, "kinetic_energy": "O 91%", "motion": "stretches Sb–O and Mn–O"}, {"frequency_cm-1": 607, "symmetry": "Au", "relative_intensity": 3, "raman_active": false, "kinetic_energy": "O 92%", "motion": "stretches Sb–O and Mn–O"}, {"frequency_cm-1": 615, "symmetry": "Au", "relative_intensity": 91, "raman_active": false, "kinetic_energy": "O 93%", "motion": "stretches Sb–O and Mn–O"}, {"frequency_cm-1": 628, "symmetry": "Au", "relative_intensity": 100, "raman_active": false, "kinetic_energy": "O 92%", "motion": "stretches Sb–O and Mn–O"}, {"frequency_cm-1": 633, "symmetry": "Au", "relative_intensity": 51, "raman_active": false, "kinetic_energy": "O 92%", "motion": "stretches Sb–O and Mn–O"}, {"frequency_cm-1": 637, "symmetry": "Au", "relative_intensity": 2, "raman_active": false, "kinetic_energy": "O 89%", "motion": "stretches Sb–O"}, {"frequency_cm-1": 700, "symmetry": "Ag", "relative_intensity": null, "raman_active": true, "kinetic_energy": "O 100%", "motion": "stretches Sb–O and Mn–O"}, {"frequency_cm-1": 708, "symmetry": "Ag", "relative_intensity": null, "raman_active": true, "kinetic_energy": "O 98%", "motion": "stretches Sb–O and Mn–O"}, {"frequency_cm-1": 732, "symmetry": "Ag", "relative_intensity": null, "raman_active": true, "kinetic_energy": "O 100%", "motion": "stretches Sb–O and Mn–O"}]}, "ground_state": {"method": "r²SCAN+U", "program": "dft", "energy_above_hull_meV_per_atom": 1, "magnetic_order": "ferromagnetic", "kind_of_order_is_decided_in_this_method": false}, "notes_on_the_results": {"notes": ["The second strongest line, at 615 cm⁻¹, is 91% as strong as the strongest, so a small error could make them change places.", "The Born charges, as means over directions and each element's atoms, are 2.45 for Ca, 3.50 for Mn, 5.19 for Sb and −2.26 for O. A line's dipole needn't follow from the mean Born charges, since their principal values run from 2.76 to 3.97 for Mn and from −3.62 to −1.47 for O.", "The remaining notes are on the crystal's structure and ground state.", "The crystal's relaxation began in space group P2_1/c with 20 atoms in the primitive cell, and didn't keep that symmetry.", "The magnetic order is undecided, since an order that lay near or below parallel spins in rougher runs has no final run on this structure.", "The gap depends on the magnetic order: on the k-points of the final runs in r²SCAN+U, an order with opposed spins at +1.0 meV per Mn has a gap about 0.5 eV wider than the given order's."]}, "run_times": {"this_property": ["r²SCAN+U finite-difference Γ-point phonons with their ground state (20 atoms, 96 k-points, spin-polarised): 23 min on 16 vCPUs (Intel Xeon).", "r²SCAN+U single point with Berry-phase polarisation, 61 runs (20 atoms, 245 k-points, spin-polarised): 40 s to 1.9 min each on 16 vCPUs, summing to 77 min.", "HSE06 single point (20 atoms, 36 k-points, spin-polarised): 6.3 min on 16 vCPUs (Intel Xeon).", "HSE06 DFPT permittivity and Born charges with their ground state (20 atoms, 36 k-points, further k-points of its own for the field's response, spin-polarised): 13 min on 32 vCPUs (Intel Xeon).", "Together these used 35 vCPU-hours."]}}